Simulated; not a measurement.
{"series": "on bare Al(111): HY dissociates at a bond to H", "what_changes": "the molecule HY", "about": "These values are gathered from the members' own records, and the series may have further members that aren't given here. A pair of members is compared in the methods that have both. The methods disagree on it if two put it in opposite orders, each by more than any stated margin, and it's otherwise too close to tell if one is within that margin. Signs are counted likewise. A percentage is null where the mean size is within the margin. Agreement between methods doesn't show that they're right.", "quantities": [{"quantity": "the barrier from the lowest earlier minimum on the surface to the saddle, in eV", "methods_and_checks": ["Plane-wave PAW DFT on slabs in the DFT code, with no zero-point terms. A learned potential proposed the structures, r²SCAN+rVV10 converged them, and any other method is a single point on those. This sort of step missed our check against measurements. Against 10 barriers from the gas to the dissociation of H₂, CH₄ and NH₃ on elemental metals, derived from experiments, r²SCAN+rVV10 was off by 0.34 eV on average (55% of their mean size), and too low in 9. Of 24 differences over 0.3 eV between those cases, r²SCAN+rVV10 had the right sign in 24, and was off by 0.26 eV (35%) on average. Most of the references are for a rigid face, where ours relaxes. That of H₂ on Ru is on the way in from the gas, where ours is a later saddle. No precursor was checked. RPBE has no dispersion term, so can put a state that dispersion binds, as it does a large adsorbed molecule, far too high. The methods' agreement is therefore also counted without it."], "members": [{"member": "H₂", "r²SCAN+rVV10": 1.01, "rev-vdW-DF2": 1.06, "RPBE": 1.2}, {"member": "H₂O", "r²SCAN+rVV10": 0.69, "rev-vdW-DF2": 0.63, "RPBE": 0.74}, {"member": "NH₃", "r²SCAN+rVV10": 1.35, "rev-vdW-DF2": 1.26, "RPBE": 1.37}, {"member": "N₂H₄", "r²SCAN+rVV10": 1.01, "rev-vdW-DF2": 0.9, "RPBE": 1.16}], "agreement": {"margin": 0.03, "all methods but RPBE": {"on_each_member's_sign": {"agree": 4, "disagree": 0}, "on_each_pair's_order": {"agree": 5, "disagree": 0, "too_close_to_tell": 1}}, "all methods": {"on_each_member's_sign": {"agree": 4, "disagree": 0}, "on_each_pair's_order": {"agree": 5, "disagree": 0, "too_close_to_tell": 1}}, "rev-vdW-DF2 against r²SCAN+rVV10": {"on_each_member's_sign": {"agree": 4, "disagree": 0}, "on_each_pair's_order": {"agree": 5, "disagree": 0, "too_close_to_tell": 1}, "mean_difference": -0.0525, "mean_absolute_difference_as_percent_of_the_mean_size": 7.6, "mean_absolute_difference_in_changes_between_members_as_percent_of_their_mean_size": 25.8}, "RPBE against r²SCAN+rVV10": {"on_each_member's_sign": {"agree": 4, "disagree": 0}, "on_each_pair's_order": {"agree": 5, "disagree": 0, "too_close_to_tell": 1}, "mean_difference": 0.102, "mean_absolute_difference_as_percent_of_the_mean_size": 10.1, "mean_absolute_difference_in_changes_between_members_as_percent_of_their_mean_size": 30.8}}}, {"quantity": "the largest rise on the whole way from the reactants to the products, any desorption included, in eV", "methods_and_checks": ["Plane-wave PAW DFT on slabs in the DFT code, with no zero-point terms. A learned potential proposed the structures, r²SCAN+rVV10 converged them, and any other method is a single point on those. This sort of step missed our check against measurements. Against 10 barriers from the gas to the dissociation of H₂, CH₄ and NH₃ on elemental metals, derived from experiments, r²SCAN+rVV10 was off by 0.34 eV on average (55% of their mean size), and too low in 9. Of 24 differences over 0.3 eV between those cases, r²SCAN+rVV10 had the right sign in 24, and was off by 0.26 eV (35%) on average. Most of the references are for a rigid face, where ours relaxes. That of H₂ on Ru is on the way in from the gas, where ours is a later saddle. No precursor was checked. RPBE has no dispersion term, so can put a state that dispersion binds, as it does a large adsorbed molecule, far too high. The methods' agreement is therefore also counted without it."], "members": [{"member": "H₂", "r²SCAN+rVV10": 1.01, "rev-vdW-DF2": 1.06, "RPBE": 1.2}, {"member": "H₂O", "r²SCAN+rVV10": 0.69, "rev-vdW-DF2": 0.63, "RPBE": 0.74}, {"member": "NH₃", "r²SCAN+rVV10": 1.35, "rev-vdW-DF2": 1.26, "RPBE": 1.37}, {"member": "N₂H₄", "r²SCAN+rVV10": 1.01, "rev-vdW-DF2": 0.9, "RPBE": 1.16}], "agreement": {"margin": 0.03, "all methods but RPBE": {"on_each_member's_sign": {"agree": 4, "disagree": 0}, "on_each_pair's_order": {"agree": 5, "disagree": 0, "too_close_to_tell": 1}}, "all methods": {"on_each_member's_sign": {"agree": 4, "disagree": 0}, "on_each_pair's_order": {"agree": 5, "disagree": 0, "too_close_to_tell": 1}}, "rev-vdW-DF2 against r²SCAN+rVV10": {"on_each_member's_sign": {"agree": 4, "disagree": 0}, "on_each_pair's_order": {"agree": 5, "disagree": 0, "too_close_to_tell": 1}, "mean_difference": -0.0525, "mean_absolute_difference_as_percent_of_the_mean_size": 7.6, "mean_absolute_difference_in_changes_between_members_as_percent_of_their_mean_size": 25.8}, "RPBE against r²SCAN+rVV10": {"on_each_member's_sign": {"agree": 4, "disagree": 0}, "on_each_pair's_order": {"agree": 5, "disagree": 0, "too_close_to_tell": 1}, "mean_difference": 0.102, "mean_absolute_difference_as_percent_of_the_mean_size": 10.1, "mean_absolute_difference_in_changes_between_members_as_percent_of_their_mean_size": 30.8}}}, {"quantity": "the saddle's energy from the gas, in eV", "methods_and_checks": ["Plane-wave PAW DFT on slabs in the DFT code, with no zero-point terms. A learned potential proposed the structures, r²SCAN+rVV10 converged them, and any other method is a single point on those. This sort of step missed our check against measurements. Against 10 barriers from the gas to the dissociation of H₂, CH₄ and NH₃ on elemental metals, derived from experiments, r²SCAN+rVV10 was off by 0.34 eV on average (55% of their mean size), and too low in 9. Of 24 differences over 0.3 eV between those cases, r²SCAN+rVV10 had the right sign in 24, and was off by 0.26 eV (35%) on average. Most of the references are for a rigid face, where ours relaxes. That of H₂ on Ru is on the way in from the gas, where ours is a later saddle. No precursor was checked. RPBE has no dispersion term, so can put a state that dispersion binds, as it does a large adsorbed molecule, far too high. The methods' agreement is therefore also counted without it."], "members": [{"member": "H₂", "r²SCAN+rVV10": 0.99, "rev-vdW-DF2": 1.02, "RPBE": 1.21}, {"member": "H₂O", "r²SCAN+rVV10": 0.27, "rev-vdW-DF2": 0.26, "RPBE": 0.68}, {"member": "NH₃", "r²SCAN+rVV10": 0.59, "rev-vdW-DF2": 0.55, "RPBE": 1.01}, {"member": "N₂H₄", "r²SCAN+rVV10": 0.08, "rev-vdW-DF2": 0.05, "RPBE": 0.79}], "agreement": {"margin": 0.03, "all methods but RPBE": {"on_each_member's_sign": {"agree": 4, "disagree": 0}, "on_each_pair's_order": {"agree": 6, "disagree": 0}}, "all methods": {"on_each_member's_sign": {"agree": 4, "disagree": 0}, "on_each_pair's_order": {"agree": 5, "disagree": 1}}, "rev-vdW-DF2 against r²SCAN+rVV10": {"on_each_member's_sign": {"agree": 4, "disagree": 0}, "on_each_pair's_order": {"agree": 6, "disagree": 0}, "mean_difference": -0.0125, "mean_absolute_difference_as_percent_of_the_mean_size": 5.7, "mean_absolute_difference_in_changes_between_members_as_percent_of_their_mean_size": 7.5}, "RPBE against r²SCAN+rVV10": {"on_each_member's_sign": {"agree": 4, "disagree": 0}, "on_each_pair's_order": {"agree": 5, "disagree": 1}, "mean_difference": 0.44, "mean_absolute_difference_as_percent_of_the_mean_size": 91.2, "mean_absolute_difference_in_changes_between_members_as_percent_of_their_mean_size": 48.5}}}, {"quantity": "the adsorption energy, in eV", "methods_and_checks": ["Plane-wave PAW DFT on slabs in the DFT code, with no zero-point terms. A learned potential proposed the structures, r²SCAN+rVV10 converged them, and any other method is a single point on those. This sort of step missed our check against measurements. Against 10 barriers from the gas to the dissociation of H₂, CH₄ and NH₃ on elemental metals, derived from experiments, r²SCAN+rVV10 was off by 0.34 eV on average (55% of their mean size), and too low in 9. Of 24 differences over 0.3 eV between those cases, r²SCAN+rVV10 had the right sign in 24, and was off by 0.26 eV (35%) on average. Most of the references are for a rigid face, where ours relaxes. That of H₂ on Ru is on the way in from the gas, where ours is a later saddle. No precursor was checked. RPBE has no dispersion term, so can put a state that dispersion binds, as it does a large adsorbed molecule, far too high. The methods' agreement is therefore also counted without it."], "members": [{"member": "H₂", "r²SCAN+rVV10": -0.03, "rev-vdW-DF2": -0.04, "RPBE": 0.01}, {"member": "H₂O", "r²SCAN+rVV10": -0.42, "rev-vdW-DF2": -0.37, "RPBE": -0.06}, {"member": "NH₃", "r²SCAN+rVV10": -0.77, "rev-vdW-DF2": -0.71, "RPBE": -0.36}, {"member": "N₂H₄", "r²SCAN+rVV10": -0.92, "rev-vdW-DF2": -0.85, "RPBE": -0.37}], "agreement": {"margin": 0.03, "all methods but RPBE": {"on_each_member's_sign": {"agree": 3, "disagree": 0, "too_close_to_tell": 1}, "on_each_pair's_order": {"agree": 6, "disagree": 0}}, "all methods": {"on_each_member's_sign": {"agree": 3, "disagree": 0, "too_close_to_tell": 1}, "on_each_pair's_order": {"agree": 5, "disagree": 0, "too_close_to_tell": 1}}, "rev-vdW-DF2 against r²SCAN+rVV10": {"on_each_member's_sign": {"agree": 3, "disagree": 0, "too_close_to_tell": 1}, "on_each_pair's_order": {"agree": 6, "disagree": 0}, "mean_difference": 0.0425, "mean_absolute_difference_as_percent_of_the_mean_size": 8.9, "mean_absolute_difference_in_changes_between_members_as_percent_of_their_mean_size": 8.3}, "RPBE against r²SCAN+rVV10": {"on_each_member's_sign": {"agree": 3, "disagree": 0, "too_close_to_tell": 1}, "on_each_pair's_order": {"agree": 5, "disagree": 0, "too_close_to_tell": 1}, "mean_difference": 0.34, "mean_absolute_difference_as_percent_of_the_mean_size": 63.6, "mean_absolute_difference_in_changes_between_members_as_percent_of_their_mean_size": 52.3}}}, {"quantity": "the reaction energy, in eV", "methods_and_checks": ["Plane-wave PAW DFT on slabs in the DFT code, with no zero-point terms. A learned potential proposed the structures, r²SCAN+rVV10 converged them, and any other method is a single point on those. This sort of step missed our check against measurements. Against 10 barriers from the gas to the dissociation of H₂, CH₄ and NH₃ on elemental metals, derived from experiments, r²SCAN+rVV10 was off by 0.34 eV on average (55% of their mean size), and too low in 9. Of 24 differences over 0.3 eV between those cases, r²SCAN+rVV10 had the right sign in 24, and was off by 0.26 eV (35%) on average. Most of the references are for a rigid face, where ours relaxes. That of H₂ on Ru is on the way in from the gas, where ours is a later saddle. No precursor was checked. RPBE has no dispersion term, so can put a state that dispersion binds, as it does a large adsorbed molecule, far too high. The methods' agreement is therefore also counted without it."], "members": [{"member": "H₂", "r²SCAN+rVV10": 0.42, "rev-vdW-DF2": 0.43, "RPBE": 0.67}, {"member": "H₂O", "r²SCAN+rVV10": -0.98, "rev-vdW-DF2": -0.93, "RPBE": -0.33}, {"member": "NH₃", "r²SCAN+rVV10": -0.47, "rev-vdW-DF2": -0.47, "RPBE": 0.11}, {"member": "N₂H₄", "r²SCAN+rVV10": -1.24, "rev-vdW-DF2": -1.18, "RPBE": -0.32}], "agreement": {"margin": 0.03, "all methods but RPBE": {"on_each_member's_sign": {"agree": 4, "disagree": 0}, "on_each_pair's_order": {"agree": 6, "disagree": 0}}, "all methods": {"on_each_member's_sign": {"agree": 3, "disagree": 1}, "on_each_pair's_order": {"agree": 5, "disagree": 0, "too_close_to_tell": 1}}, "rev-vdW-DF2 against r²SCAN+rVV10": {"on_each_member's_sign": {"agree": 4, "disagree": 0}, "on_each_pair's_order": {"agree": 6, "disagree": 0}, "mean_difference": 0.03, "mean_absolute_difference_as_percent_of_the_mean_size": 3.9, "mean_absolute_difference_in_changes_between_members_as_percent_of_their_mean_size": 4.0}, "RPBE against r²SCAN+rVV10": {"on_each_member's_sign": {"agree": 3, "disagree": 1}, "on_each_pair's_order": {"agree": 5, "disagree": 0, "too_close_to_tell": 1}, "mean_difference": 0.6, "mean_absolute_difference_as_percent_of_the_mean_size": 77.2, "mean_absolute_difference_in_changes_between_members_as_percent_of_their_mean_size": 37.9}}}]}